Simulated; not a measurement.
{"formula": "NaAgThBr6", "space_group": "P4_2nm", "property": "Bader charges", "method": {"name": "r²SCAN+rVV10, with Bader's analysis of the density", "program": "our DFT code", "known_error": "In our tests on over 100 crystals, our DFT code's and VASP's mean charges of an element differed by 0.01 e in the median, and by about 0.3 e at most, in perchlorates, where our DFT code's match a calculation with all the electrons."}, "notes": ["A Bader charge is not an oxidation state: in a salt it's usually smaller, and in an alloy it also counts how the atoms share the space.", "Our own script averages the atoms' charges, and gives any maximum of the density on a bond between two like atoms of a non-metal or metalloid to those atoms.", "The values leave out spin–orbit coupling.", "The remaining notes are on the crystal's structure and ground state.", "r²SCAN+rVV10 puts Cu's and Ag's filled d levels too high, so such a compound's gap is typically 1 to 2 eV too narrow, and can close."], "values": {"mean_charges_e": {"Na": 0.87, "Ag": 0.57, "Th": 2.47, "Br": -0.65}, "mean_basin_volumes_Å3": {"Na": 9.4, "Ag": 20.1, "Th": 21.3, "Br": 40.2}}, "structure": {"cell": {"a": 6.81, "c": 12.613}, "sites": [["Na", "2a", 0, 0, 0], ["Ag", "2a", 0, 0, 0.3332], ["Th", "2a", 0, 0, 0.6642], ["Br", "4c", 0.201, 0.201, 0.4986], ["Br", "4c", 0.2035, 0.2035, 0.8274], ["Br", "4c", 0.2048, 0.2048, 0.1688]], "relaxed_in": "r²SCAN+rVV10", "starting_structure": "a calculated one from the Alexandria database"}, "ground_state": {"method": "r²SCAN+rVV10", "program": "our DFT code", "energy_above_hull_meV_per_atom": 42, "magnetic_order": "none"}, "run_times": {"this_property": ["Our DFT code, r²SCAN+rVV10 single point with Bader charges (18 atoms, 64 k-points): 52 s on 4 vCPUs (Intel Xeon)."]}}